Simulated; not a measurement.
{"formula": "Sc5Sb4As", "space_group": "I4/mmm", "property": "band gap", "method": {"name": "HSE06, without phonons or spin–orbit coupling, but for the values that name the coupling", "program": "dft", "known_error": "In our tests HSE06 closed several narrow gaps, of up to 0.3 eV, and an optical one of 0.75 eV. A zero can also be false where the real crystal has a lower symmetry."}, "values": {"band_gap_eV": 0.0, "band_gap_with_spin_orbit_eV": 0.0}, "structure": {"cell": {"a": 4.11, "c": 28.991}, "sites": [["Sc", "2a", 0, 0, 0], ["Sc", "4e", 0, 0, 0.2006], ["Sc", "4e", 0, 0, 0.4063], ["Sb", "4e", 0, 0, 0.0993], ["Sb", "4e", 0, 0, 0.3023], ["As", "2b", 0, 0, 0.5]], "relaxed_in": "r²SCAN", "starting_structure": "a calculated one from the Alexandria database"}, "ground_state": {"method": "r²SCAN", "program": "dft", "energy_above_hull_meV_per_atom": 26, "band_gap_eV": 0.0, "band_gap_with_spin_orbit_eV": 0.0, "magnetic_order": "none"}, "notes_on_the_results": {"notes": ["When HSE06 is made self-consistent with spin–orbit coupling, there is still no gap."]}, "run_times": {"this_property": ["HSE06 single point with band energies (10 atoms, 81 k-points, bands at 3 k-points): 20 s on 16 vCPUs (AMD EPYC).", "r²SCAN+SOC single point with band energies (10 atoms, 128 k-points, with a search for the band edges over many further k-points): 18 s on 16 vCPUs (AMD EPYC).", "HSE06+SOC single point with band energies (10 atoms, 81 k-points, bands at 3 k-points): 2.2 min on 32 vCPUs (AMD EPYC).", "Together these used 82 vCPU-minutes."]}}